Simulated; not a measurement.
{"formula": "Sr8PdBi5", "space_group": "I-4", "property": "orbital make-up of the electronic states", "method": {"name": "r²SCAN+rVV10, with Löwdin's projections of the states", "program": "our DFT code", "known_error": "In our tests on 61 crystals, our DFT code and VASP agreed within 0.05 eV on a centre and 1 point on a share nine times in ten, but another choice of orbitals often changes a share by 10 to 60% of itself, and typically moves a centre by 0.1 eV, or by 0.3 for an early metal's d and 0.7 for a metal's p."}, "notes": ["Our DFT code projects the states on free atoms' orbitals, made orthogonal by Löwdin's method, and our own script averages over energy, so counts and shares are approximate.", "A shell's centre is the mean energy of the middle 80% of its filled states, over all its element's atoms, and its marks are the means around their 10% and 90% points. Its count includes its share of the bonds, so a formally empty shell has one too.", "Energies are from the Fermi level, and states are counted down to −12 eV, or −17 for Bi 6s and Bi 6p. A shell may have gaps between its marks, so its centre is a mean and needn't be a level. Weight in a distant band can pull a mark far out, and the centre too.", "Densities of states are of both spins, and are converged to about 5%, except beside narrow peaks and in dips. Those at the Fermi level are averaged over about 0.1 eV, so beside a steep edge they take in its tail.", "The rest of the states lies in shells that aren't named, such as most elements' outer s, or in no orbital, as between the atoms. Most metals' empty p shells aren't projected on, so their neighbours' counts and shares take in part of that weight.", "The empty d shell of Sr is projected on for the shares, and not for the counts.", "The d shell of Sr is wide enough to take in part of the neighbours' states, so its weight at the Fermi level can be too high.", "These states are calculated without spin–orbit coupling, which would split Bi 6p."], "caution": "The crystal's structure or ground state is in some doubt; see the notes after the results.", "structure": {"cell": {"a": 9.978, "c": 10.058}, "sites": [["Sr", "8g", 0.0657, 0.3123, 0.9528], ["Sr", "8g", 0.0771, 0.1764, 0.3068], ["Pd", "2a", 0, 0, 0], ["Bi", "2c", 0, 0.5, 0.25], ["Bi", "8g", 0.1272, 0.2479, 0.63]], "relaxed_in": "r²SCAN+rVV10", "starting_structure": "a calculated one from the Alexandria database"}, "values": {"filled_shells": {"Pd 4d": {"electrons_per_atom": 9.8, "centre_eV": -1.66, "lower_mark_eV": -1.9, "upper_mark_eV": -1.3}, "Bi 6s": {"electrons_per_atom": 1.8, "centre_eV": -9.71, "lower_mark_eV": -9.9, "upper_mark_eV": -9.4}, "Bi 6p": {"electrons_per_atom": 4.8, "centre_eV": -1.08, "lower_mark_eV": -2.2, "upper_mark_eV": -0.2}}, "states_at_the_fermi_level_per_eV_per_atom": 0.63, "mean_states_per_eV_per_atom_in_ranges_from_the_fermi_level": {"−1.5 to 0 eV": 1.02, "−0.3 to 0 eV": 0.84, "0 to 0.3 eV": 0.24, "0 to 1.5 eV": 0.14}, "shares_at_the_fermi_level_percent": {"Bi 6p": 69, "Sr 4d": 25, "Pd 4d": 1, "the rest": 5}, "states_at_the_fermi_level_per_eV_per_atom_of_its_element": {"Sr 4d": 0.27, "Pd 4d": 0.12, "Bi 6s": 0.005, "Bi 6p": 1.22}}, "ground_state": {"method": "r²SCAN+rVV10", "program": "our DFT code", "energy_above_hull_meV_per_atom": 72, "magnetic_order": "none"}, "notes_on_the_results": {"notes": ["Within 1.5 eV of the Fermi level the density of states, per eV and atom and averaged over about 0.1 eV, is highest (1.50) at the lower end of that range. Unaveraged, it is under 0.002, as in a gap or a very light band, from about +0.29 to +1.24 eV.", "The remaining notes are on the crystal's structure and ground state.", "The ground state's Fermi level lies about 0.2 eV below a gap of about 1.0 eV, with 1 hole between them for every 14 atoms.", "Spin–orbit coupling takes the ground state's density of states at the Fermi level from 0.63 to 0.45 per eV per atom. So large a change may come from a sharp peak, and is then unreliable."]}, "run_times": {"this_property": ["Our DFT code, r²SCAN+rVV10 single point with density of states, 2 runs (14 atoms, 5×5×5 k-mesh, 10×10×10 k-mesh for the density of states): 3.4 min each on 16 vCPUs (Intel Xeon).", "Of these, the runs added for the analysis of the shells (methods run: r²SCAN+rVV10) used 55 vCPU-minutes.", "Of these, the runs added for the analysis of the Fermi level (methods run: r²SCAN+rVV10) used 55 vCPU-minutes.", "A calculation may also rest on runs that weren't added for it."]}}